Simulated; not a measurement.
{"series": "Ru(CH2CHCHCH2)(PhEt)* → Ru(CH2CHCHCH2)* + PhEt* (PhEt is ethylbenzene, C8H10) on Ru(0001)", "what_changes": "the layer that covers the face", "about": "These values are gathered from the members' own records, and the series may have further members that aren't given here. A pair of members is compared in the methods that have both. The methods disagree on it if two put it in opposite orders, each by more than any stated margin, and it's otherwise too close to tell if one is within that margin. Signs are counted likewise. A percentage is null where the mean size is within the margin. Agreement between methods doesn't show that they're right.", "quantities": [{"quantity": "the top above the free molecule, in eV", "methods_and_checks": ["Plane-wave PAW DFT. rev-vdW-DF2 made the structures and vibrations, from starts that learned potentials proposed, and r²SCAN+rVV10, optB88-vdW and RPBE are single points on those structures. optB88-vdW is close kin to rev-vdW-DF2, so their agreement shows little. RPBE has no dispersion, so it binds large fragments too weakly, to the slab and to each other. A star marks what is adsorbed. Energies are electronic, with no zero-point energy unless they say so. PET-MAD ran with D3 dispersion. A covered cell keeps its whole layer, and no barrier to getting through that is counted. Against 15 barriers of small molecules on Ru, Rh, Ir and NiAl, derived from measurements (three are those of functionals that match molecular beams, one of them RPBE), the mean absolute error was 0.41 eV (46% of the mean size) in rev-vdW-DF2, 0.50 (55%) in r²SCAN+rVV10, 0.35 (39%) in optB88-vdW and 0.16 (18%) in RPBE. On average rev-vdW-DF2 put the 7 from the gas 0.56 eV (77%) too low, the 5 splittings on the surface 0.29 eV (31%) too low and the 3 recombinations 0.28 eV (22%) too high. In rev-vdW-DF2, 29 differences between them of over 0.2 eV (0.87 on average) were 58% off, and 86% had the right sign. So rev-vdW-DF2 missed our pass mark (0.2 eV and 25%, with differences under 50% off and 85% right in sign). RPBE met it. Trends between faces are barely tested. No measured case had a halogen, a precursor or a large ligand, or was on Mo or a silicide. That check is of clean faces. Among spectators only two values were checked, water's binding among O on Ru and CO's barrier to burning among O on Rh (with 0.44 of a layer, against the measured 0.5), and the mean absolute error was 0.18 eV (20% of the mean size) in rev-vdW-DF2, 0.33 (37%) in r²SCAN+rVV10, 0.18 (21%) in optB88-vdW and 0.27 (30%) in RPBE. These are too few for a pass."], "members": [{"member": "none", "rev-vdW-DF2": -3.27, "r²SCAN+rVV10": -3.81, "optB88-vdW": -3.15, "RPBE": -0.32}, {"member": "PhEt*, 1 in the cell, or 0.6 a nm² (PhEt is ethylbenzene, C8H10)", "note": "The Ru–C distance is already 2.75 Å in the minimum before this saddle, as such a bond is stretched in the reactant too. Its own record lists doubts.", "rev-vdW-DF2": -3.18, "r²SCAN+rVV10": -3.6, "optB88-vdW": -3.2, "RPBE": -0.31}, {"member": "PhEt*, 2 in the cell, or 1.3 a nm² (PhEt is ethylbenzene, C8H10)", "note": "The Ru–C distance is already 2.56 Å in the minimum before this saddle, which is past what counts as a bond. Its own record lists doubts.", "rev-vdW-DF2": -2.54, "r²SCAN+rVV10": -2.89, "optB88-vdW": -2.6, "RPBE": 0.77}, {"member": "NH*, 6 in the cell, or 3.8 a nm²", "note": "Its own record lists doubts.", "rev-vdW-DF2": -2.12, "r²SCAN+rVV10": -2.51, "optB88-vdW": -2.06, "RPBE": 0.99}, {"member": "O*, 8 in the cell, or 5.0 a nm²", "note": "Its own record lists doubts.", "rev-vdW-DF2": -2.49, "r²SCAN+rVV10": -2.96, "optB88-vdW": -2.4, "RPBE": 0.64}, {"member": "CO*, 12 in the cell, or 7.5 a nm²", "note": "Its own record lists doubts.", "rev-vdW-DF2": -1.83, "r²SCAN+rVV10": -2.2, "optB88-vdW": -1.39, "RPBE": 3.6}, {"member": "H*, 12 in the cell, or 7.5 a nm²", "note": "The Ru–C distance is already 2.64 Å in the minimum before this saddle, as such a bond is stretched in the reactant too. Its own record lists doubts.", "rev-vdW-DF2": -3.18, "r²SCAN+rVV10": -3.64, "optB88-vdW": -3.1, "RPBE": -0.31}, {"member": "NH*, 12 in the cell, or 7.5 a nm²", "note": "Its own record lists doubts. ", "rev-vdW-DF2": -1.62, "r²SCAN+rVV10": -2.18, "optB88-vdW": -1.49, "RPBE": 1.91}, {"member": "O*, 12 in the cell, or 7.5 a nm²", "note": "The saddle's mode hardly changes the reacting Ru–C distance, so it's mainly another motion, such as a turn, a slide or an approach to the slab. Its own record lists doubts.", "rev-vdW-DF2": -2.37, "r²SCAN+rVV10": -2.77, "optB88-vdW": -2.34, "RPBE": 0.79}, {"member": "H*, 16 in the cell, or 10.1 a nm²", "note": "Its own record lists doubts.", "rev-vdW-DF2": -2.66, "r²SCAN+rVV10": -3.08, "optB88-vdW": -2.61, "RPBE": 0.09}], "agreement": {"margin": 0.05, "all methods but RPBE": {"on_each_member's_sign": {"agree": 10, "disagree": 0}, "on_each_pair's_order": {"agree": 39, "disagree": 2, "too_close_to_tell": 4}}, "all methods": {"on_each_member's_sign": {"agree": 3, "disagree": 7}, "on_each_pair's_order": {"agree": 38, "disagree": 2, "too_close_to_tell": 5}}, "r²SCAN+rVV10 against rev-vdW-DF2": {"on_each_member's_sign": {"agree": 10, "disagree": 0}, "on_each_pair's_order": {"agree": 42, "disagree": 0, "too_close_to_tell": 3}, "mean_difference": -0.438, "mean_absolute_difference_as_percent_of_the_mean_size": 17.3, "mean_absolute_difference_in_changes_between_members_as_percent_of_their_mean_size": 12.0}, "optB88-vdW against rev-vdW-DF2": {"on_each_member's_sign": {"agree": 10, "disagree": 0}, "on_each_pair's_order": {"agree": 39, "disagree": 1, "too_close_to_tell": 5}, "mean_difference": 0.092, "mean_absolute_difference_as_percent_of_the_mean_size": 4.3, "mean_absolute_difference_in_changes_between_members_as_percent_of_their_mean_size": 20.1}, "RPBE against rev-vdW-DF2": {"on_each_member's_sign": {"agree": 3, "disagree": 7}, "on_each_pair's_order": {"agree": 39, "disagree": 1, "too_close_to_tell": 5}, "mean_difference": 3.31, "mean_absolute_difference_as_percent_of_the_mean_size": 131.1, "mean_absolute_difference_in_changes_between_members_as_percent_of_their_mean_size": 103.5}}}]}